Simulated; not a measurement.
{"material": "an amorphous solid of 12.5% H, 87.5% Si by atoms, at 2.4 g/cm³", "nominal_atomic_percent": {"H": 12.5, "Si": 87.5}, "how_its_cells_were_made": "Learned potentials (NEPs) cooled 6 melts of about 112 atoms (starting temperature 1900 to 2000 K) at 4.4 to 280 K/ps, at the stated density. Of several coolings of each, the amorphous one of lowest energy was annealed by the learned potential PET-MAD. The amorphous ones were 4 from NEP89 and 2 from the NEP fitted to PBEsol. VASP, in r²SCAN+rVV10 without spin, then relaxed each glass's atoms at 0 K. Springs hindered gas molecules from forming while it was hot. The density is an input. So fast a quench leaves far more dangling bonds than a real film has, and the composition may really crystallise or unmix.", "cell": "Number 1 of 6. One cell's values scatter about the glass's.", "atoms_in_the_cell": {"H": 14, "Si": 97}, "structure": {"method": "A learned potential's quench, last relaxed in r²SCAN+rVV10 by our DFT code.", "cubic_cell_side_angstrom": 12.374, "positions_angstrom": {"H": [[9.64, 6.86, 0.73], [9.45, 5.88, 4.62], [10.06, 0.18, 7.87], [6.73, 8.03, 7.56], [2.14, 7.45, 4.58], [5.08, 2.01, 1.91], [0.95, 8.54, 2.39], [9.01, 11.08, 7.14], [9.94, 8.75, 11.99], [7.24, 9.63, 2.41], [4.8, 2.6, 7.86], [0.92, 1.35, 5.47], [0.07, 11.81, 11.24], [8.17, 0.58, 9.28]], "Si": [[6.27, 10.89, 8.08], [12.22, 5.61, 5.04], [2.91, 0.91, 8.72], [10.04, 4.39, 2.21], [1.96, 11.76, 5.35], [0.51, 9.62, 3.33], [6.4, 7.17, 8.75], [11.2, 9.69, 9.58], [11.24, 0.63, 3.02], [6.04, 4.57, 3.77], [11.61, 9.19, 5.23], [9.5, 7.72, 1.96], [7.2, 8.25, 1.81], [2.03, 1.2, 12.37], [7.62, 9.41, 5.09], [4.46, 8.17, 11.61], [6.53, 12.3, 0.98], [10.98, 1.45, 9.77], [11.24, 8.3, 11.41], [7.81, 0.76, 4.15], [3.1, 6.94, 7.42], [4.73, 5.87, 11.99], [4.49, 1.19, 3.04], [8.75, 5.63, 5.93], [0.17, 10.87, 6.55], [2.65, 9.72, 4.52], [10.71, 2.45, 11.85], [7.66, 4.0, 9.43], [8.35, 5.45, 11.12], [3.98, 4.25, 10.47], [0.56, 2.95, 12.07], [9.61, 3.03, 8.67], [9.33, 8.57, 8.77], [5.17, 7.73, 2.86], [6.69, 4.64, 0.13], [6.42, 11.34, 4.65], [7.57, 11.0, 11.78], [8.99, 3.36, 6.45], [9.66, 9.88, 4.12], [11.48, 2.87, 3.37], [1.29, 4.35, 1.39], [7.84, 1.61, 1.97], [6.53, 5.83, 5.64], [5.16, 2.72, 4.71], [2.53, 4.7, 6.96], [2.84, 11.45, 11.69], [1.64, 4.43, 10.56], [11.41, 6.04, 10.85], [2.8, 9.4, 0.44], [6.33, 5.07, 7.82], [4.13, 5.66, 3.04], [7.96, 7.62, 10.4], [9.99, 6.67, 7.58], [1.12, 7.62, 8.33], [2.63, 11.09, 9.38], [6.04, 3.03, 10.82], [4.28, 7.78, 9.31], [8.15, 9.87, 7.26], [1.92, 6.14, 3.86], [12.34, 1.81, 6.51], [10.96, 4.95, 8.82], [10.23, 4.67, 12.26], [0.61, 6.48, 1.88], [3.84, 9.62, 2.52], [10.56, 9.77, 1.96], [7.05, 2.01, 5.92], [0.9, 11.93, 3.26], [11.94, 7.31, 6.57], [3.94, 2.58, 0.02], [4.36, 3.99, 8.19], [0.72, 1.88, 8.7], [9.93, 0.97, 1.12], [10.86, 0.08, 6.62], [6.73, 8.83, 11.95], [4.72, 0.42, 12.06], [1.48, 3.05, 3.34], [11.03, 11.65, 10.75], [2.94, 3.06, 5.34], [5.28, 11.4, 2.7], [4.26, 9.83, 8.27], [0.94, 8.0, 0.1], [3.37, 0.92, 6.43], [9.72, 11.22, 0.25], [10.97, 6.32, 3.13], [1.28, 6.69, 10.56], [2.28, 1.12, 2.31], [3.93, 8.76, 6.19], [9.82, 12.14, 4.6], [0.79, 4.18, 8.43], [5.67, 0.16, 6.54], [0.83, 9.9, 8.52], [11.17, 3.53, 5.54], [5.12, 1.08, 9.92], [7.66, 3.96, 2.17], [5.84, 7.96, 5.09], [7.03, 12.13, 9.8], [3.53, 4.61, 1.1]]}}, "density": {"method": "It's an input.", "g_per_cm3": 2.4}, "pressure": {"method": "The static pressure at that density, in r²SCAN+rVV10 by our DFT code.", "known_error": "It was within 1.5 GPa of VASP's in 19 films. It depends on the quench, and isn't a prediction of a deposited film's stress.", "gpa": 4.9}, "thermal_conductivity": {"method": "Calculated by the harmonic theory of Allen and Feldman, in r²SCAN+rVV10 without spin, by our plane-wave PAW DFT code. That relaxed the cell's atoms again at its volume, to 0.003 eV/Å, and found its force constants by perturbation theory, at 500 eV and the k-point (¼, ¼, ¼). They were interpolated to 4×4×4 wavevectors, with the long-ranged forces of the Born charges. A mode's diffusivity sums its couplings to the others by the heat flux, and we gave that sum's delta function a Gaussian's standard deviation of 1.1 meV, which is four spacings of the lower half of the modes. The modes have Bose–Einstein statistics, and the structure is frozen at every temperature. Anharmonicity, the long free paths of sound waves, any electrons' heat and a film's interfaces are left out.", "known_error": "It failed its check, and can read far too low. For 17 films of silicon nitride, silicon and carbon at room temperature, it gave a median 0.7 of the measured value, and 0.4 to 1.0 for eight in ten. It told them apart no better than one constant does. Hydrogenated silicon came out at a third of the measured value, and a bulk diamond-like carbon at under a tenth. Three carbon films read 0.8 to 1.5 at room temperature, and 0.4 to 0.9 at 100 K.", "cautions": ["Some of these results are doubtful; see the notes after them."], "at_300_k_w_per_m_k": 0.695, "along_x_y_and_z_at_300_k_w_per_m_k": [0.714, 0.706, 0.666], "by_temperature_w_per_m_k": {"100 K": 0.415, "150 K": 0.543, "200 K": 0.619, "250 K": 0.666, "300 K": 0.695, "400 K": 0.728, "500 K": 0.745, "600 K": 0.755}, "notes_on_the_results": {"cautions": ["In this cell, halving or doubling the Gaussian changes the value at 100 K by 14%."]}}, "dielectric_response": {"method": "Perturbation theory in r²SCAN+rVV10 by our DFT code, on a shifted 2×2×2 mesh, with the ions' part from the harmonic modes at Γ. One soft mode can dominate that part in a cell.", "known_error": "These weren't checked against measurements, and defect levels in a quenched cell's gap can inflate them. In 16 cells the electronic constant was a median 7% above that of a method in VASP, and the static one 11%.", "electronic_dielectric_constant": 18.5, "static_dielectric_constant": 21.5, "mean_born_charges_e": {"H": -0.77, "Si": 0.11}}, "run_times": ["r²SCAN+rVV10 relaxation, perturbation theory with a field and Allen–Feldman sums in our DFT code (111 atoms): 1,572 s on 16 vCPUs (AMD EPYC)."]}